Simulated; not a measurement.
{"formula": "TaV3Mn4", "space_group": "Pmmm", "property": "magnetic ordering temperature, exchange couplings and magnons", "method": {"name": "r²SCAN linear response, with a classical Monte Carlo", "program": "The DFT code and UppASD 6.0.2"}, "notes": ["The spins are turned slightly, with all the electrons free to relax, and the energy is mapped on E = −Σ J e·e over pairs of unit vectors, so a positive J favours parallel spins.", "The Curie–Weiss temperature is much rougher than an ordering temperature, and can have the wrong sign where couplings compete.", "A coupling's neighbours are the number of such pairs that an atom of its first site has, on average.", "An element's sites are numbered as they come in the structure.", "The values leave out spin–orbit coupling.", "The remaining notes are on the crystal's structure and ground state.", "r²SCAN can give a metal moments that are too large, or that the real one lacks, and can choose the wrong order.", "r²SCAN's large moments on V made several metals' volumes over 5% too large in our tests."], "caution": "Some of these results are doubtful; see the notes after them.", "values": {"curie_temperature_K": 2390, "mean_field_temperature_K": 3360, "curie_weiss_temperature_K": -5800, "model_keeps_the_order": true, "magnon_bandwidth_meV": 945, "spin_wave_stiffness_meV_Å2": 8000, "exchange_stiffness_pJ_per_m": 46, "mean_spins_with_what_they_induce_μB": {"V1": 2.23, "V2": 2.16, "Mn1": 1.27, "Mn2": 2.61, "Mn3": 2.12}, "chief_couplings": [{"pair": "V1–Mn3", "distance_Å": 2.55, "neighbours": 4, "spins": "opposed", "J_meV": -155.6}, {"pair": "V1–Mn2", "distance_Å": 2.6, "neighbours": 4, "spins": "opposed", "J_meV": -150.8}, {"pair": "V2–Mn3", "distance_Å": 2.6, "neighbours": 4, "spins": "opposed", "J_meV": -138.5}, {"pair": "V2–Mn2", "distance_Å": 2.6, "neighbours": 2, "spins": "opposed", "J_meV": -153.5}, {"pair": "V2–Mn1", "distance_Å": 2.62, "neighbours": 2, "spins": "opposed", "J_meV": -105.7}, {"pair": "Mn2–Mn3", "distance_Å": 2.96, "neighbours": 4, "spins": "parallel", "J_meV": -31.6}, {"pair": "V1–V2", "distance_Å": 3.0, "neighbours": 4, "spins": "parallel", "J_meV": -53.4}, {"pair": "V1–V1", "distance_Å": 3.0, "neighbours": 2, "spins": "parallel", "J_meV": -48.2}]}, "structure": {"cell": {"a": 3, "b": 4.239, "c": 8.547}, "sites": [["Ta", "1a", 0, 0, 0], ["V", "1c", 0, 0, 0.5], ["V", "2r", 0, 0.5, 0.2515], ["Mn", "1f", 0.5, 0.5, 0], ["Mn", "1h", 0.5, 0.5, 0.5], ["Mn", "2s", 0.5, 0, 0.2583]], "relaxed_in": "r²SCAN", "starting_structure": "a calculated one from the Alexandria database"}, "ground_state": {"method": "r²SCAN", "program": "dft", "energy_above_hull_meV_per_atom": 57, "magnetic_order": "ferrimagnetic"}, "notes_on_the_results": {"notes": ["Its ordering temperature is far above any that has been measured, so it is probably much too high.", "In this calculation it is a metal. The moment on Ta (0.87 μB) counts as induced, and not as a spin. Induced moments are by Hirshfeld's partitioning.", "All of one atom's couplings add up to: V1 +1020, V2 +982, Mn1 +496, Mn2 +899, Mn3 +741 meV. In such a sum each counts as positive where it favours this order. The model fades them out between 12 and 24 Å, and each sum is of the faded ones, though the chief couplings are given whole. In the model, parallel spins lie 1130 meV per spin above this order, with the structure held.", "In the model this order is stable against every small turn, so no spiral, canting or other order lies lower.", "Couplings that oppose this order cancel 33% of those that favour it. The Monte Carlo's figure is sensitive to errors in that share. In a ferrimagnet the Curie–Weiss temperature describes only the susceptibility far above the transition, and says little about the transition itself.", "The magnons are from linear spin-wave theory without anisotropy. Their stiffness is the geometric mean of three principal values that run from 6700 to 8900 meV Å². The higher magnons would be broadened by the electrons' spin flips.", "The response is on a k-mesh of 768 points, with a smearing of 0.1 eV.", "A metal's distant couplings converge slowly. In our test on 142 metals of up to 16 atoms, by the force theorem, a k-mesh 1.5 times as fine, with the couplings faded out by 36 Å, changed the mean-field temperature by a median 1%. It changed those stiffnesses and magnon speeds that we would give as values by a median 3%, and one in ten by over 14%, and it reversed the order's stability against small turns in 9 of the metals."]}, "run_times": {"this_property": ["r²SCAN single point (8 atoms, 140 k-points, spin-polarised, light settings): 10 s on 4 vCPUs (AMD EPYC).", "r²SCAN single point with exchange couplings (8 atoms, 768 k-points, spin-polarised): 17 min on 8 vCPUs (Intel Xeon).", "UppASD, classical Heisenberg Monte Carlo temperature scan with the model's ground state and spin waves (7 spins and 13,092 couplings per cell, supercells of some thousands of spins): 20 min on 4 vCPUs (Intel Xeon).", "Together these used 3.6 vCPU-hours."]}}